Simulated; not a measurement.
{"formula": "CsBePO4", "space_group": "Pnma", "property": "Seebeck coefficient against doping and temperature", "of": {"carriers": "holes"}, "method": {"name": "Boltzmann equation at a constant relaxation time, on HSE06's bands with spin–orbit coupling, as our own script fitted them to its levels and r²SCAN's", "program": "The DFT code and BoltzTraP2 26.3.1", "known_error": "In our only tests with gaps over 1 eV in r²SCAN, on three oxides and TiCoSb, whose gaps reach 2.2 eV, it fell short of all 14 measured coefficients, typically by a third. Our checks add no k-points between the lines that a note describes, so a value can occasionally be off by several times what they show, above all where many bands cross near an edge, as in a supercell."}, "notes": ["Each mass is that of one parabolic band with as many holes and the same conductivity or Seebeck coefficient.", "While one sign of carrier conducts, the coefficient depends on how the relaxation time changes with energy, and not on its length. The second set of values has scattering in proportion to the density of states, which in doped crystals missed measurements by more, nearly always falling short, and sometimes had the wrong sign.", "The highest power factor is sought among the dopings of 10¹⁷ to 10²¹ per cm³ that give the coefficient the carriers' own sign, and leave the Fermi level within 0.5 eV of the gap.", "Doping only moves the Fermi level in the static crystal's bands, which is crude at 10²¹ per cm³. Phonon drag and polarons are left out, and whether the crystal can be so doped or so heated isn't calculated.", "The remaining notes are on the crystal's structure and ground state.", "The gap in r²SCAN is typically 20 to 30% too narrow, by our tests."], "caution": "Some of these results are doubtful; see the notes after them.", "values": {"net_doping_per_cm3": [1e+18, 1e+19, 1e+20, 1e+21], "seebeck_coefficient_microvolt_per_K": {"300 K": [650, 452, 254, 71], "600 K": [712, 513, 315, 123], "900 K": [754, 555, 358, 165]}, "seebeck_coefficient_with_scattering_by_density_of_states_microvolt_per_K": {"300 K": [639, 441, 244, 57], "600 K": [690, 492, 293, 90], "900 K": [720, 521, 322, 121]}, "seebeck_coefficient_by_axis_microvolt_per_K": {"a": {"300 K": [null, null, null, null], "600 K": [null, null, null, null], "900 K": [null, null, null, 353]}, "b": {"300 K": [651, 452, 255, 71], "600 K": [710, 512, 313, 119], "900 K": [750, 551, 353, 160]}, "c": {"300 K": [649, 451, 253, 69], "600 K": [707, 509, 310, 115], "900 K": [742, 544, 345, 148]}}, "conductivity_over_relaxation_time_1e18_per_ohm_m_s": {"300 K": [0.017, 0.17, 1.6, 15], "600 K": [0.015, 0.15, 1.4, 13], "900 K": [0.012, 0.12, 1.1, 10]}, "conductivity_over_relaxation_time_by_axis_1e18_per_ohm_m_s": {"a": {"300 K": [null, null, null, null], "600 K": [null, null, null, null], "900 K": [null, null, null, 1.6]}, "b": {"300 K": [0.026, 0.26, 2.6, 24], "600 K": [0.023, 0.23, 2.2, 20], "900 K": [0.018, 0.18, 1.8, 15]}, "c": {"300 K": [0.024, 0.24, 2.4, 21], "600 K": [0.021, 0.21, 2.0, 18], "900 K": [0.016, 0.16, 1.6, 13]}}, "fermi_level_below_the_valence_band_top_eV": {"300 K": [-0.14, -0.08, -0.02, 0.1], "600 K": [-0.32, -0.2, -0.08, 0.07], "900 K": [-0.53, -0.35, -0.17, 0.03]}, "conductivity_mass_in_electron_masses": {"300 K": [1.7, 1.7, 1.7, 1.9], "600 K": [1.9, 1.9, 2.0, 2.2], "900 K": [2.4, 2.4, 2.5, 2.8]}, "seebeck_mass_in_electron_masses": {"300 K": [3.4, 3.4, 3.3, 2.4], "600 K": [2.7, 2.7, 2.7, 2.3], "900 K": [2.5, 2.5, 2.5, 2.3]}, "highest_power_factor_over_relaxation_time_1e10_W_per_m_K2_s": {"300 K": 13, "600 K": 22, "900 K": 27}, "doping_at_that_power_factor_per_cm3": {"300 K": 3e+20, "600 K": 5e+20, "900 K": 8e+20}, "seebeck_coefficient_at_that_power_factor_microvolt_per_K": {"300 K": 170, "600 K": 178, "900 K": 183}, "gap_of_these_bands_eV": 7.12}, "structure": {"cell": {"a": 8.682, "b": 5.152, "c": 8.885}, "sites": [["Cs", "4c", 0.0069, 0.25, 0.1992], ["Be", "4c", 0.3243, 0.25, 0.911], ["P", "4c", 0.1841, 0.25, 0.583], ["O", "4c", 0.0093, 0.25, 0.5972], ["O", "4c", 0.2572, 0.25, 0.7394], ["O", "8d", 0.2394, 0.0077, 0.4973]], "relaxed_in": "r²SCAN", "starting_structure": "a measured one from the Crystallography Open Database"}, "ground_state": {"method": "r²SCAN", "program": "dft", "energy_above_hull_meV_per_atom": 0, "magnetic_order": "none"}, "notes_on_the_results": {"notes": ["The bands are r²SCAN's, corrected by a fit to HSE06's own levels at 36 k-points. Near the edges the fit misses a point that is left out of it by about 3 meV, on average.", "The bands have a gap of 7.12 eV, against a gap of 6.07 eV in r²SCAN with spin–orbit coupling.", "Within 0.3 eV of their top, the valence bands have maxima at Γ (one valley), at the zone-boundary point k = (0.5, 0, 0) (one valley, 0.01 eV lower), at the zone-boundary point k = (0, 0.5, 0) (one valley, 0.23 eV lower) and at a point near k = (0, 0.18, 0) (2 valleys, 0.23 eV lower). Here k is in the reciprocal axes of the conventional cell. Valleys with a barrier of under 15 meV between them count as one. Where two bands cross, the interpolation can make the crossing look like a valley.", "The sums count the calculated bands' states within 1.2 eV of the band edges, with BoltzTraP2's limit on the Fermi function's argument (fd._FD_XMAX) set to 60. For the second set, our script finds the mean squared velocity at each energy in bins of 0.005 meV, on up to eight randomly shifted k-meshes.", "BoltzTraP2 interpolated the bands from 260 k-points that symmetry leaves distinct, and misses further points near the edges by about 1 meV. The crystal's lattice planes lie up to 8.9 Å apart, so each k-point near a band edge was put on a line of 12 across the zone, at right angles to those planes. As a check, the sums were repeated with lines of half as many, and with a Fourier series that is smoother from one line to the next, each time with other random shifts. That changes the given tables of Seebeck coefficients and conductivities by 4% or less, with a coefficient's size taken as at least 86 μV/K and at most 500. Any that it changes by over 5%, or doesn't give, is null, as is an axis's coefficient wherever its conductivity is. So is any mass or power factor that rests on one, or itself changes by over 10%, or whose best doping isn't settled. The values along an axis are null wherever it conducts under 2% as well as the best, since the fit's errors of a few meV can exceed the bands' own dispersion along it.", "The values without an axis are for grains of all orientations side by side. It can conduct under 5% as well along a as it does at best, so the coefficient there is of little use."]}, "run_times": {"this_property": ["r²SCAN+SOC single point with band energies, 4 runs (28 atoms, 24 k-points): from 17 s (bands at 24 k-points) to 99 s (bands at 74 k-points) on 16 vCPUs, summing to 3.2 min.", "Gaussian-process model of a hybrid's correction to the bands, 3 runs: 1 to 2 s each on 4 vCPUs (AMD EPYC), summing to 5 s.", "HSE06+SOC single point with band energies, 2 runs (28 atoms, 8 k-points, light settings): 3.9 min (bands at 12 k-points) and 5.2 min (bands at 18 k-points) on 16 vCPUs (Intel Xeon).", "r²SCAN+SOC single point with band energies, 2 runs (28 atoms, 24 k-points): 1.7 min (bands at 81 k-points) and 2.2 min (bands at 82 k-points) on 16 vCPUs (Intel Xeon).", "BoltzTraP2, band interpolation and Boltzmann transport, 3 runs (28 atoms, 17 bands): from 15 s to 19 s (both of those: 260 irreducible k-points) on 4 vCPUs (AMD EPYC), summing to 51 s.", "BoltzTraP2, band interpolation and search for valleys (28 atoms, 17 bands, 103 irreducible k-points): 2 s on 4 vCPUs (AMD EPYC).", "Together these used 4.4 vCPU-hours."]}}